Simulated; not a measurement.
{"formula": "PdSn", "space_group": "Pnma", "property": "pair of antisites", "of": {"defect": "Pd and Sn on each other's sites", "charge": 0}, "method": {"name": "r²SCAN supercell, relaxed in a fixed cell", "program": "dft", "known_error": "It wasn't checked against measurement; in seven tests a larger cell changed it by up to 0.34 eV, and may change it by more where the two atoms aren't neighbours or leave their sites."}, "notes": ["Two nearby atoms of unlike elements, from among Pd and Sn, were exchanged in a supercell of 48 atoms that repeats every 9.7 Å, and all atoms were relaxed in the fixed cell.", "The values leave out spin–orbit coupling."], "caution": "The crystal's structure or ground state is in some doubt; see the notes after the results.", "values": {"energy_to_exchange_two_nearby_atoms_eV": 2.2}, "structure": {"cell": {"a": 6.095, "b": 3.945, "c": 6.478}, "sites": [["Pd", "4c", 0.009, 0.25, 0.1924], ["Sn", "4c", 0.1927, 0.25, 0.5916]], "relaxed_in": "r²SCAN", "starting_structure": "a measured one from the Crystallography Open Database"}, "ground_state": {"method": "r²SCAN", "program": "dft", "energy_above_hull_meV_per_atom": 0, "magnetic_order": "none"}, "notes_on_the_results": {"notes": ["The cheapest pair that stays exchanged is Pd–Sn (2.66 Å), whose exchange takes 2.20 eV.", "The mean distance to the atoms that were nearest to each site goes from 2.74 to 3.03 Å with Sn on Pd's site (5 Sn and 1 Pd, which end at 2.56 to 3.39 Å) and from 2.74 to 2.87 Å with Pd on Sn's site (1 Sn and 5 Pd, which end at 2.56 to 3.19 Å). The distances that shorten by 0.4 Å or more, to under 3.6 Å, are 2 Pd–Sn from 3.29 to 2.81 Å and 1 Pd–Sn from 3.67 to 2.95 Å. Besides, 1 Sn and 1 Pd move by 0.7 Å.", "A learned potential (PET-OMat) finds that Pd–Sn (2.66 Å) goes back, so DFT started that pair from the undistorted crystal. Also relaxed: Pd–Sn (2.76 Å), 0.28 eV higher; Pd–Sn (2.82 Å), 0.92 eV higher. That comparison is only on the relaxation's coarser k-points. Pd–Sn (2.71 Å) doesn't count, since on relaxing one of the two atoms goes back to its own site.", "The remaining notes are on the crystal's structure and ground state.", "Learned potentials relaxed some other structures of this formula and put them higher, and DFT didn't calculate them, so one may still be lower."]}, "run_times": {"this_property": ["The learned potential PET-OMat, relaxations of a supercell with an antisite pair (48 atoms, 4 defect positions): 36 s on 16 vCPUs (AMD EPYC).", "r²SCAN relaxation in a fixed cell, 5 runs (48 atoms, 18 k-points): from 65 s (4 steps) to 3.2 min (7 steps) on 16 vCPUs, summing to 10 min.", "r²SCAN single point, 10 runs: from 41 s (8 atoms, 1,080 k-points) to 4.5 min (48 atoms, 180 k-points) on 16 vCPUs (AMD EPYC), summing to 17 min.", "r²SCAN single point (8 atoms, 108 k-points): 18 s on 4 vCPUs (AMD EPYC).", "Together these used 7.4 vCPU-hours.", "Its runs, timed or not, include those on the perfect crystal."]}}